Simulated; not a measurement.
{"formula": "Cu2MgSnSe4", "space_group": "I-42m", "property": "dielectric response", "method": {"name": "r²SCAN perturbation theory, at 0 K", "program": "dft", "known_error": "In our tests against measurements, in r²SCAN, electronic permittivities were typically 5% off (81 crystals)."}, "notes": ["The values leave out spin–orbit coupling.", "The remaining notes are on the crystal's structure and ground state.", "r²SCAN puts Cu's and Ag's filled d levels too high, so such a compound's gap is typically 0.6 to 1.1 eV too narrow, and can close."], "caution": "Some of these results are doubtful; see the notes after them.", "values": {"static_permittivity": null, "electronic_permittivity": null, "ionic_permittivity": null, "refractive_index": null, "principal_refractive_indices": null, "birefringence": null, "reflectance_below_the_gap": null, "electronic_polarisability_Å3_per_formula_unit": null, "static_permittivity_tensor": null, "electronic_permittivity_tensor": null, "born_charges_e": null, "infrared_active_frequencies_cm-1": null, "permittivity_that_each_adds": null, "other_optical_frequencies_cm-1": null, "highest_polar_longitudinal_frequency_cm-1": null}, "structure": {"cell": {"a": 5.799, "c": 11.425}, "sites": [["Cu", "4d", 0, 0.5, 0.25], ["Mg", "2a", 0, 0, 0], ["Sn", "2b", 0, 0, 0.5], ["Se", "8i", 0.2505, 0.2505, 0.1373]], "relaxed_in": "r²SCAN", "starting_structure": "a calculated one from the Open Quantum Materials Database"}, "ground_state": {"method": "r²SCAN", "program": "dft", "energy_above_hull_meV_per_atom": 20, "magnetic_order": "none"}, "notes_on_the_results": {"notes": ["The k-mesh may be coarse for the vibrations. It wasn't refined further, since a small error in their forces would change the static permittivity by under 4%.", "The numbers that follow are only as calculated, and are too unsure to count as results. In r²SCAN the least direct gap is only 0.22 eV, under our limit of 0.3 eV, below which the response to a field may not be converged.", "Electronic permittivity ε∞, with the ions held: 10.32 in the plane of a and b and 11.85 along c, with a mean of 10.83. Well below the gap and above the vibrations, the mean gives a refractive index of 3.291, and the birefringence is 0.229, with the higher index for a field along c. The least direct gap is only 0.22 eV in r²SCAN, whose gaps are usually too narrow, so the electronic permittivity and the figures that grow with it may be too large. In our tests r²SCAN's ε∞ was 7% above measurement in GaAs, but 29% in Cu₂O, whose band edge has d states.", "Born charges in e, as means over directions: Cu +1.02, Mg +2.01 (principal values +1.51, +2.26 and +2.26), Sn +2.85 (principal values +2.64, +2.64 and +3.26), Se −1.72 (principal values −2.33, −1.61 and −1.23).", "Static permittivity, with the ions free and the cell held: 12.9 in the plane of a and b and 13.6 along c, with a mean of 13.1. Of the 2.27 that the ions add to the mean permittivity, 0.70 comes from the vibration at 265 cm⁻¹ (kinetic energy 81% Mg and 18% Se), 0.45 from that at 177 cm⁻¹ (54% Se and 45% Cu) and 0.35 from that at 219 cm⁻¹ (61% Se and 39% Sn). The lowest vibration that adds 0.1 or more is at 138 cm⁻¹ (77% Cu and 19% Se), and adds 0.17. The polar vibrations' mean frequency, weighted by what each adds and taken over inverse squares, is 203 cm⁻¹. That leaves out those under 138 cm⁻¹, which together add only 0.03.", "Optical vibrations at Γ, without the longitudinal shift, in cm⁻¹: 57* (×2), 62, 85* (×2), 88*, 138*, 155* (×2), 167, 169, 177* (×2), 182, 191, 219* (×2), 226*, 265* (×2), 296*. Those marked * are infrared-active. The lowest optical vibration's kinetic energy is 43% Se, 34% Cu and 18% Sn, and the highest one's 78% Mg and 20% Se. With the field that a long polar wave brings, the highest frequency in any direction is 302 cm⁻¹."]}, "run_times": {"this_property": ["r²SCAN DFPT Γ-point phonons, permittivity and Born charges with their ground state (8 atoms, 200 k-points, 10×10×10 k-mesh for the density and further k-points of its own for the field's response): 2.3 min on 16 vCPUs (AMD EPYC)."]}}